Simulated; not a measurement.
{"formula": "SrS3", "space_group": "P-42_1m", "property": "doping limits", "method": {"name": "r²SCAN supercells of the charged native defects, at one k-point, corrected for their size, and set against HSE06's band edges", "program": "VASP 6.6.1, with our DFT code for the band edges and the permittivity, and pydefect 0.10.1 for the correction", "known_error": "Where two crystals' limits differed by 0.75 eV or more, the one with the lower value had reached the higher measured carrier density in 26 of 26 p-type pairs, mostly against three oxides, and 36 of 47 n-type ones, and in wide gaps the limits can be too hopeful by 0.7 eV or more."}, "notes": ["The limits are from vacancies of Sr and S; the vacancy of a whole S₃ group; interstitial Sr and S; the antisites Sr on S and S on Sr. Net charges are in brackets, with any spin. The elements' usual charges are no guide here, so each is taken with its electrons paired at growing charges of both signs, up to one that is too great for it, and beyond 4 only as far as its ions' full charges lead. One that involves only Sr keeps its usual charge, though. Unpaired electrons are tried where one of those states has a level for them. A listed state needn't be the defect's stable one anywhere in the gap, and at a high charge may include carriers that the host traps beside it. A defect that rebuilds its bonds in a way that wasn't calculated may cost less, which would make a limit too hopeful. No group was calculated as an interstitial. The supercell has 48 atoms, and its images lie 9.5 Å apart. There, at one mean-value k-point, away from Γ, VASP relaxed 84 defect structures with PBEsol, and then, with r²SCAN, each defect's best at each charge that it held. A relaxation stops, often at its first step in the second functional, once it is predicted to gain under 4 meV more in the first or 8 meV in the second, and that gain is counted. One that runs out of steps may have up to 50 meV left. The size correction (after Kumagai and Oba) uses a static permittivity of 11.3 to 14.2 by axis.", "A limit is the Fermi level at which the first of these native defects costs nothing, and says nothing of whether a dopant dissolves or is shallow.", "The remaining notes are on the crystal's structure and ground state.", "The gap in r²SCAN is typically 20 to 30% too narrow, by our tests."], "caution": "Some of these results are doubtful; see the notes after them.", "values": {"host_band_gap_eV": 2.59, "p_type_limit_above_valence_band_eV": -0.25, "n_type_limit_below_conduction_band_eV": 1.08, "growth_for_these_limits": "the only one that competing phases leave", "are_only_lower_bounds": true}, "structure": {"cell": {"a": 6.752, "c": 3.961}, "sites": [["Sr", "2a", 0, 0, 0], ["S", "2c", 0, 0.5, 0.1936], ["S", "4e", 0.1846, 0.6846, 0.4734]], "relaxed_in": "r²SCAN", "starting_structure": "a calculated one from the Materials Cloud three-dimensional crystals database, as copied in the data set Massive Atomic Diversity"}, "ground_state": {"method": "r²SCAN", "program": "our DFT code", "energy_above_hull_meV_per_atom": 40, "magnetic_order": "none"}, "notes_on_the_results": {"notes": ["Aligned by the mean electrostatic potential, HSE06's valence-band top lies 0.45 eV below r²SCAN's, and its conduction-band bottom 0.25 eV above r²SCAN's, whose gap is 1.89 eV with the supercell's settings. The chemical potentials are bounded by the crystal's competing phases, calculated in our DFT code with r²SCAN at 0 K. Any lower form of its own formula is ignored. These energies put the crystal 40 meV per atom above its competing phases of other formulas, so it is taken as level with them, which narrows the chemical potentials' range or fixes them.", "p-type limit: −0.25 eV, counted from the valence-band top into the gap, and so inside the band. Only with the Fermi level there would the S₃ vacancy (2+) cost nothing. In a gap this wide, the error in that edge leaves it open whether p-type doping is hindered. This is with chemical potentials, counted from the elements at 0 K, of −4.93 eV for Sr and 0.00 eV for S, in equilibrium with elemental S and solid SrS from the Materials Project.", "In that growth, with the Fermi level at the valence-band top, the formation energies, in the order in which the donors would pin it, are 0.51 eV for the S₃ vacancy (2+), 0.40 eV for the S vacancy (+, spin 1/2), 2.06 eV for S on Sr (4+), 1.06 eV for interstitial S (2+), 1.12 eV for the S vacancy (2+), 1.91 eV for S on Sr (3+, spin 1/2), 2.76 eV for interstitial S (4+), 2.26 eV for interstitial S (3+, spin 1/2), 1.58 eV for S on Sr (2+, spin 1), 2.21 eV for Sr on S (2+), 2.78 eV for interstitial Sr (2+), 1.45 eV for S on Sr (+, spin 1/2), 1.56 eV for the S₃ vacancy (+, spin 1/2), 2.16 eV for interstitial S (+, spin 1/2), 3.52 eV for Sr on S (+, spin 1/2) and 3.75 eV for interstitial Sr (+, spin 1/2). Where a defect costs more at a greater charge, by these energies it never takes that charge with the Fermi level in the gap. Around the S₃ vacancy (2+), its 3 nearest S (at first 3.06 to 3.21 Å away) move about 0.1 Å inwards, and its 4 nearest Sr (at first 3.70 Å away) move about 0.2 Å outwards, counted from where the group's middle was.", "n-type limit: 1.08 eV, counted from the conduction-band bottom into the gap. With the Fermi level there, the Sr vacancy (2−) costs nothing. This is in the same growth.", "In that growth, with the Fermi level at the conduction-band bottom, the formation energies, in the order in which the acceptors would pin it, are −2.15 eV for the Sr vacancy (2−), −0.43 eV for the Sr vacancy (−, spin 1/2), −0.75 eV for S on Sr (2−), −1.43 eV for S on Sr (4−), −1.06 eV for S on Sr (3−, spin 1/2), −0.64 eV for the S vacancy (2−), −0.44 eV for the S vacancy (3−, spin 1/2), 0.08 eV for the S vacancy (−, spin 1/2), 0.43 eV for the S vacancy (4−), 0.81 eV for interstitial S (4−), 1.15 eV for interstitial S (3−, spin 1/2), 0.95 eV for interstitial S (2−), 0.52 eV for S on Sr (−, spin 1/2), 1.36 eV for the S₃ vacancy (2−), 2.77 eV for Sr on S (4−), 2.29 eV for Sr on S (3−, spin 1/2), 1.15 eV for interstitial S (−, spin 1/2), 2.44 eV for Sr on S (2−) and 2.96 eV for Sr on S (−, spin 1/2). Where a defect costs more at a greater charge, by these energies it never takes that charge with the Fermi level in the gap. For a lower form of the S vacancy (4−), the S₃ vacancy (4−), the S₃ vacancy (3−), a lower form of interstitial S (4−) and a lower form of Sr on S (4−) there is only a rough estimate from PBEsol, by which each would pin the Fermi level later. Around the Sr vacancy (2−), its 12 nearest S (at first 3.10 to 3.46 Å away) move about 0.05 Å outwards.", "HSE06 often falls short in a gap this wide. DD-RSH-CAM, a hybrid whose exact exchange follows the crystal's screening in r²SCAN, puts the band edges 3.0 eV apart, by our DFT code and without spin–orbit coupling. With its edges in place of HSE06's, the same defects would give an n-type limit of 1.33 eV. In our tests on four oxides and nitrides, published n-type limits lay within about 0.2 eV of DD-RSH-CAM's, and three p-type ones between the two hybrids'.", "The S vacancy (4+), the S vacancy (3+), the S₃ vacancy (4+), the S₃ vacancy (3+), Sr on S (4+) and Sr on S (3+) are left out, since each doesn't hold that charge here, and takes electrons from the valence band or from distant atoms. The S₃ vacancy (−) is left out, since it doesn't hold that charge here, and gives electrons to the conduction band or to distant atoms. Whether a defect holds a charge was tested only in PBEsol or r²SCAN, so a state that is left out might be held with the Fermi level between r²SCAN's band edge and HSE06's. The p-type limit lies beyond r²SCAN's own band edge, so such a state could pin the Fermi level sooner. A hole or an electron in a wide orbital that is made of a band's own states is taken to move with that band's edge from r²SCAN to HSE06. The formation energies above include that change, which is 0.90 eV for the S vacancy (2+), 0.90 eV for interstitial S (4+), 0.45 eV for interstitial S (3+, spin 1/2), 0.45 eV for S on Sr (2+, spin 1), 0.90 eV for S on Sr (4+), 0.90 eV for S on Sr (3+, spin 1/2) and 0.49 eV for the S vacancy (4−).", "A self-trapped hole in the perfect crystal, which isn't counted here, costs nothing with the Fermi level perhaps 0.19 eV above the valence-band top, so by this method it pins the Fermi level there first.", "The remaining notes are on the crystal's structure and ground state.", "Another structure of this formula, one from the Materials Project in space group Aea2, lies 7 meV per atom below the crystal."]}, "run_times": {"this_property": ["Our DFT code, r²SCAN single point (8 atoms, 48 k-points): 5 s on 4 vCPUs (AMD EPYC).", "Our DFT code, HSE06 single point with band energies (8 atoms, 54 k-points, bands at 3 k-points): 29 s on 16 vCPUs (AMD EPYC).", "Our DFT code, r²SCAN single point with band energies (8 atoms, 108 k-points, bands at 4 k-points): 8 s on 4 vCPUs (AMD EPYC).", "Our DFT code, r²SCAN DFPT Γ-point phonons, permittivity and Born charges with their ground state (8 atoms, 80 k-points, further k-points of its own for the field's response): 18 s on 16 vCPUs (AMD EPYC).", "pydefect, finite-size charge corrections, 121 runs: 2 to 4 s each on 4 vCPUs, summing to 4.5 min.", "Our DFT code, r²SCAN DFPT permittivity and Born charges with their ground state (8 atoms, 80 k-points, further k-points of its own for the field's response): 26 s on 4 vCPUs (AMD EPYC).", "Our DFT code, RPA@r²SCAN dielectric matrix at one q-point with its ground state (8 atoms, 2 k-points, 753 empty bands, 150 eV screening cutoff): 10 s on 16 vCPUs (AMD EPYC).", "Our DFT code, DD-RSH-CAM single point (8 atoms, 54 k-points): 23 s on 16 vCPUs (AMD EPYC).", "Our DFT code, DD-RSH-CAM's screened stand-in single point with band energies (8 atoms, 54 k-points, bands at 3 k-points): 33 s on 16 vCPUs (AMD EPYC).", "Its runs, timed or not, include those on the perfect crystal, and any on an element, but not those behind its hull of competing phases."]}}